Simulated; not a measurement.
{"formula": "MgNi9Ge2", "space_group": "P4/mmm", "property": "magnetic ground state among collinear orders", "method": {"name": "r²SCAN", "program": "dft", "known_error": "On metals of V to Ni other than oxides and halides in our tests, it told rightly whether a magnet has a net moment or is an antiferromagnet in 82 of 96, made strong magnets' net moments 14% too large on average, and gave moments to 13 of 22 that have no magnetic order. Its competing phases and elements may have used any of our builds. Put on one zero, their energies agreed within 0.13 meV per atom in nine of ten, but about one magnetic run in fifty ended in another state."}, "notes": ["The moments are spins alone, and a site's is that within a sphere whose radius is about 0.4 of its atom's shortest bond.", "A label such as Ni1 counts that element's sites, in the structure's order.", "Moments that are too large can reverse the polarisation's sign, as they do in iron.", "In our tests r²SCAN made most magnetic metals' net moments too large, a few by over half. A weak moment can be several times too large, and even a large one may not be real."], "caution": "Some of these results are doubtful; see the notes after them.", "structure": {"cell": {"a": 3.56, "c": 10.66}, "sites": [["Mg", "1a", 0, 0, 0], ["Ni", "1c", 0.5, 0.5, 0], ["Ni", "2e", 0, 0.5, 0.5], ["Ni", "2h", 0.5, 0.5, 0.3376], ["Ni", "4i", 0, 0.5, 0.1732], ["Ge", "2g", 0, 0, 0.3334]], "relaxed_in": "r²SCAN", "starting_structure": "a calculated one from the Alexandria database"}, "values": {"magnetic_order": "ferromagnetic", "kind_of_order_is_decided_in_this_method": false, "net_moment_μB_per_formula_unit": 2.24, "magnetisation_T": 0.19, "site_moments_μB": {"Ni1": 0.51, "Ni2": 0.17, "Ni3": 0.21, "Ni4": 0.36}, "spin_polarisation_at_fermi_level_percent": -66, "list_of_orders": [{"order": "parallel spins", "energy_meV_per_magnetic_atom": 0}, {"order": "spins opposed in all of the Ni3–Ni3 pairs at 3.46 Å and none of the Ni1–Ni1 pairs at 3.56 Å", "energy_meV_per_magnetic_atom": 3.7}, {"order": "spins opposed in none of the Ni3–Ni3 pairs at 3.46 Å and half of the Ni1–Ni1 pairs at 3.56 Å (0.2 μB on only 1/7 of the Ni)", "energy_meV_per_magnetic_atom": 31}]}, "ground_state": {"method": "r²SCAN", "program": "dft", "energy_above_hull_meV_per_atom": 39}, "notes_on_the_results": {"notes": ["By their coarse meshes of k-points, the list's energies can be several meV off.", "The polarisation is averaged over about 0.1 eV, and is negative since it favours the minority spin.", "The magnetic order is undecided, since the lowest states are too close to rank with confidence. One of them has opposed spins and no net moment, and the values are for another.", "This is the lowest state found from 40 collinear starts. The list's distances and energies, per magnetic atom, are from rougher runs with fewer k-points, on the structure relaxed from parallel spins. With the full k-points, and relaxed only where that promised a gain, the best other state lies 3.6 meV per magnetic atom higher. The list leaves out further states, from +33 up. The atoms that count as magnetic here are 5/9 of the Ni."]}}